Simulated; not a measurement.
{"formula": "BaV2SiO8", "space_group": "P-3", "property": "dielectric response", "method": {"name": "r²SCAN perturbation theory, at 0 K", "program": "dft", "known_error": "In our tests against measurements, in r²SCAN, electronic permittivities under 5, in transition metals' compounds, were typically 10% off (4 crystals), and static ones under 20 were 4% off (85, mostly measured at room temperature)."}, "notes": ["The indices and the reflectance, at normal incidence, hold well below the gap and above the vibrations, and the polarisability is by Clausius and Mossotti's relation. A single permittivity is a mean over directions, and the single index and the reflectance follow from the mean electronic permittivity. The principal indices are listed lowest first, and the birefringence is their spread.", "Tensors have x along a and y in the plane of a and b, and a Born tensor is that of the atom at its site's listed position, with a row for each direction of the field. An element's sites are numbered in the structure's order.", "The listed frequencies are harmonic, at Γ and transverse, with each degenerate set given once. Stability away from Γ wasn't calculated.", "The remaining notes are on the crystal's structure and ground state.", "In our tests on thirteen oxides of pentavalent V, the gap in r²SCAN was from 13% narrower than the measured one to 30% wider, and more often wider."], "values": {"static_permittivity": 10.4, "electronic_permittivity": 3.6, "ionic_permittivity": 6.78, "refractive_index": 1.9, "principal_refractive_indices": [1.86, 1.916, 1.916], "birefringence": 0.056, "reflectance_below_the_gap": 0.096, "electronic_polarisability_Å3_per_formula_unit": 18.4, "static_permittivity_tensor": [[11.5, 0, 0], [0, 11.5, 0], [0, 0, 8.08]], "electronic_permittivity_tensor": [[3.67, 0, 0], [0, 3.67, 0], [0, 0, 3.46]], "born_charges_e": [{"site": "Ba", "mean": 2.72, "tensor": [[2.68, 0.09, 0], [-0.09, 2.68, 0], [0, 0, 2.79]]}, {"site": "V", "mean": 3.66, "tensor": [[3.79, -0.36, 0], [0.36, 3.79, 0], [0, 0, 3.39]]}, {"site": "Si", "mean": 5.62, "tensor": [[5.86, 1.12, 0], [-1.12, 5.86, 0], [0, 0, 5.12]]}, {"site": "O1", "mean": -1.53, "tensor": [[-0.94, -0.01, 0], [0.01, -0.94, 0], [0, 0, -2.7]]}, {"site": "O2", "mean": -2.1, "tensor": [[-1.15, -0.29, 0.02], [-0.14, -3.6, 0.82], [0.06, 0.83, -1.55]]}], "infrared_active_frequencies_cm-1": [84, 134, 214, 273, 334, 350, 404, 542, 586, 852, 883, 966], "permittivity_that_each_adds": [1.98, 0.89, 0.04, 0.01, 0.3, 0.01, 1.8, 0.47, 0.38, 0.65, 0.24, 0.01], "other_optical_frequencies_cm-1": [108, 153, 230, 279, 415, 460, 467, 769, 945, 1006], "highest_polar_longitudinal_frequency_cm-1": 1008}, "structure": {"cell": {"a": 5.181, "c": 7.133}, "sites": [["Ba", "1a", 0, 0, 0], ["V", "2d", "1/3", "2/3", 0.285], ["Si", "1b", 0, 0, 0.5], ["O", "2d", "1/3", "2/3", 0.0532], ["O", "6g", 0.0841, 0.3065, 0.3522]], "relaxed_in": "r²SCAN", "starting_structure": "a calculated one from the Alexandria database"}, "ground_state": {"method": "r²SCAN", "program": "dft", "energy_above_hull_meV_per_atom": 36, "magnetic_order": "none"}, "notes_on_the_results": {"notes": ["Of the 6.78 that the ions add to the mean permittivity, 1.98 comes from the vibration at 84 cm⁻¹ (kinetic energy 65% Ba, 19% O and 12% V), 1.80 from that at 404 cm⁻¹ (53% O, 30% Si and 16% V) and 0.89 from that at 134 cm⁻¹ (65% Ba, 21% O and 13% V). The polar vibrations' mean frequency, weighted by what each adds and taken over inverse squares, is 139 cm⁻¹.", "The lowest optical vibration's kinetic energy is 65% Ba, 19% O and 12% V, and the highest one's 91% O.", "The structure's symmetry forbids piezoelectricity."]}, "run_times": {"this_property": ["r²SCAN DFPT Γ-point phonons, permittivity and Born charges with their ground state (12 atoms, 72 k-points, further k-points of its own for the field's response): 22 s on 16 vCPUs (Intel Xeon)."]}}